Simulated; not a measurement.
{"material": "amorphous Si₂₄Ge₂₂S₄₈Te₆", "nominal_atomic_percent": {"Ge": 22.0, "S": 48.0, "Si": 24.0, "Te": 6.0}, "how_its_cells_were_made": "A learned potential (a NEP) cooled 6 melts of about 100 atoms (starting temperature 1200 K) at 0.7 K/ps, under 0.3 GPa, and another, PET-MAD, annealed them. VASP, in r²SCAN+rVV10 without spin, then relaxed each glass's atoms and volume at 0 K. The melts were cooled under a load, which was chosen to bring six trial glasses near their measured densities. So fast a quench leaves more disorder than a real glass has, and the composition may really crystallise or unmix.", "cell": "Number 2 of 6. One cell's values scatter about the glass's.", "atoms_in_the_cell": {"Ge": 22, "S": 48, "Si": 24, "Te": 6}, "structure": {"method": "A learned potential's quench, last relaxed in r²SCAN+rVV10 by our DFT code.", "cubic_cell_side_angstrom": 13.93, "positions_angstrom": {"Ge": [[3.59, 3.8, 3.61], [9.84, 8.16, 0.77], [5.53, 12.54, 9.25], [9.2, 9.46, 4.42], [12.25, 5.18, 4.9], [8.56, 7.31, 8.15], [0.92, 13.04, 10.01], [7.95, 9.47, 11.27], [3.78, 3.14, 13.87], [7.92, 9.43, 13.81], [9.64, 7.46, 3.1], [7.79, 11.74, 10.16], [4.24, 7.85, 9.08], [0.91, 5.08, 0.28], [1.63, 13.13, 7.27], [7.69, 8.46, 6.16], [6.69, 7.98, 9.72], [13.75, 0.38, 3.48], [12.79, 11.55, 8.91], [13.5, 11.78, 2.91], [9.82, 4.47, 5.43], [4.64, 2.4, 11.53]], "S": [[1.53, 10.91, 11.78], [13.81, 1.94, 8.0], [4.27, 11.26, 0.9], [8.31, 4.96, 11.31], [12.39, 1.83, 4.7], [10.02, 2.09, 10.12], [9.2, 12.07, 8.37], [4.48, 5.94, 7.77], [11.55, 9.59, 0.92], [1.48, 5.0, 9.43], [2.59, 11.05, 6.9], [2.75, 0.05, 13.24], [11.93, 7.16, 3.38], [11.15, 10.04, 5.35], [13.61, 12.59, 0.59], [4.75, 4.66, 10.96], [9.29, 12.98, 3.62], [13.27, 7.7, 12.2], [1.24, 9.39, 1.0], [6.32, 8.37, 1.07], [13.78, 9.51, 8.51], [10.55, 6.24, 13.84], [1.04, 4.14, 6.0], [9.68, 1.28, 6.93], [6.99, 1.96, 12.41], [6.97, 0.88, 9.14], [7.01, 4.75, 0.58], [11.79, 5.04, 10.84], [10.37, 8.57, 8.75], [1.72, 3.26, 12.68], [13.8, 3.76, 1.88], [10.06, 3.06, 13.37], [3.71, 8.98, 3.21], [4.78, 12.19, 11.41], [9.35, 2.68, 2.62], [12.14, 6.77, 6.67], [1.89, 12.0, 3.33], [6.81, 13.33, 6.11], [8.77, 13.12, 11.72], [6.17, 0.75, 3.0], [13.45, 12.24, 6.61], [3.41, 2.67, 8.25], [6.27, 10.99, 3.72], [11.31, 10.45, 11.42], [8.33, 11.41, 0.88], [6.63, 3.08, 5.61], [1.58, 0.8, 5.04], [0.43, 9.04, 5.05]], "Si": [[5.93, 2.87, 3.58], [2.67, 10.5, 2.12], [1.42, 3.45, 8.0], [10.17, 8.68, 10.86], [12.34, 8.27, 5.24], [2.74, 12.71, 11.54], [0.61, 10.33, 6.73], [8.68, 2.33, 5.17], [0.16, 2.19, 5.88], [11.32, 6.85, 11.96], [0.62, 1.81, 1.64], [8.27, 13.82, 7.57], [7.76, 0.36, 4.38], [8.29, 1.03, 10.86], [7.7, 3.94, 2.51], [8.27, 11.21, 3.02], [5.31, 9.89, 2.15], [0.37, 10.84, 13.61], [12.5, 9.56, 12.95], [8.31, 5.66, 3.95], [3.62, 4.61, 9.16], [8.09, 3.75, 13.05], [10.12, 3.83, 11.35], [0.96, 1.27, 13.28]], "Te": [[3.58, 5.39, 1.29], [6.26, 6.84, 4.76], [5.84, 9.67, 7.66], [3.14, 1.6, 2.06], [13.29, 0.64, 11.44], [8.99, 4.82, 7.9]]}}, "density": {"method": "The volume that VASP's r²SCAN+rVV10 gave after the learned potential's quench.", "known_error": "It was about 4% under the measured density in 32 chalcogenide glasses and films.", "g_per_cm3": 2.81}, "thermal_conductivity": {"method": "Calculated by the harmonic theory of Allen and Feldman, in r²SCAN+rVV10 without spin, by our plane-wave PAW DFT code. That relaxed the cell's atoms again at its volume, to 0.003 eV/Å, and found its force constants by perturbation theory, at 300 eV and Γ. They were interpolated to 4×4×4 wavevectors, with the long-ranged forces of the Born charges. A mode's diffusivity sums its couplings to the others by the heat flux, and we gave that sum's delta function a Gaussian's standard deviation of 0.66 meV, which is four spacings of the lower half of the modes. The modes have Bose–Einstein statistics, and the structure is frozen at every temperature. Anharmonicity, the long free paths of sound waves, any electrons' heat and a film's interfaces are left out.", "known_error": "It usually reads low, and it failed its check on changes. For about 35 chalcogenide glasses and films at room temperature, it gave a median of about 0.75 of the measured value, and 0.6 to 1.15 for eight in ten. Most bulk selenides read about 0.7, as did Ge₂Sb₂Te₅, the best-measured film, while one laboratory's films and two Te-rich glasses mostly read high. It followed the changes among bulk Ge–Ga–Se glasses, but among like tellurides it did worse than assuming none. Other temperatures are unchecked, and many such glasses soften or crystallise below 600 K.", "at_300_k_w_per_m_k": 0.198, "along_x_y_and_z_at_300_k_w_per_m_k": [0.16, 0.199, 0.234], "by_temperature_w_per_m_k": {"100 K": 0.16, "150 K": 0.179, "200 K": 0.188, "250 K": 0.194, "300 K": 0.198, "400 K": 0.202, "500 K": 0.204, "600 K": 0.205}}, "dielectric_response": {"method": "Perturbation theory in r²SCAN+rVV10 by our DFT code, on one shifted k-point, with the ions' part from the harmonic modes at Γ. One soft mode can dominate that part in a cell.", "known_error": "These weren't checked against measurements, and defect levels in a quenched cell's gap can inflate them. In 99 chalcogenide cells the electronic constant was a median 6% above that of a method in VASP, and the static one 9%.", "electronic_dielectric_constant": 5.93, "static_dielectric_constant": 8.92, "mean_born_charges_e": {"Ge": 1.28, "S": -1.57, "Si": 2.18, "Te": -0.89}}, "run_times": ["r²SCAN+rVV10 relaxation, perturbation theory with a field and Allen–Feldman sums in our DFT code (100 atoms): 518 s on 16 vCPUs (AMD EPYC)."]}